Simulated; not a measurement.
{"formula": "BaIr6In12", "space_group": "R-3m", "property": "plasma frequency and Fermi velocity", "method": {"name": "r²SCAN", "program": "The DFT code and BoltzTraP2 26.3.1", "known_error": "In our tests on 28 metals, its plasma frequencies missed the measured ones by 13% in the median and were mostly too high, most of all in the magnets Fe and FeSn, at 1.7 and 2.6 times the measured."}, "notes": ["BoltzTraP2 interpolated the bands from 1156 irreducible k-points. The sums over the Fermi surface are at 300 K, without spin–orbit coupling. The plasma frequency is Drude's, unscreened. All electrons are taken to have one mean free path λ, which isn't calculated. Correlations that make electrons heavier are left out."], "structure": {"cell": {"a": 12.472, "c": 9.297}, "sites": [["Ba", "3a", 0, 0, 0], ["Ir", "18h", 0.1389, 0.8611, 0.5969], ["In", "18g", 0.3782, 0, 0.5], ["In", "18h", 0.0895, 0.9105, 0.3311]], "relaxed_in": "r²SCAN", "starting_structure": "a calculated one from the Alexandria database"}, "values": {"plasma_frequency_eV": 3.25, "rms_fermi_velocity_1e5_m_per_s": 5.22, "resistivity_times_mean_free_path_1e-16_ohm_m2": 26.0, "lowest_plasma_frequency_eV": 3.02, "highest_plasma_frequency_eV": 3.36, "resistivity_times_mean_free_path_along_best_axis_1e-16_ohm_m2": 24.7, "resistivity_times_mean_free_path_along_worst_axis_1e-16_ohm_m2": 28.9}, "ground_state": {"method": "r²SCAN", "program": "dft", "energy_above_hull_meV_per_atom": 35, "magnetic_order": "none"}, "notes_on_the_results": {"notes": ["The plasma frequency is 3.36 eV in the ab plane and 3.02 along c, with a root mean square of 3.25. On their own k-mesh, these sums have 0.33 states per eV and atom at the Fermi level.", "The resistivity times λ is 24.7 × 10⁻¹⁶ Ω m² in the ab plane and 28.9 along c, with a harmonic mean of 26.0."]}, "run_times": {"this_property": ["r²SCAN single point with band energies, 10 runs (19 atoms, 5×5×5 k-mesh): from 13 s (bands at 32 k-points) to 2.3 min (bands at 578 k-points) on 16 vCPUs (Intel Xeon), summing to 10 min.", "BoltzTraP2, band interpolation and Boltzmann transport, 5 runs (19 atoms): from 4 s (6 bands, 32 irreducible k-points) to 10 s (7 bands, 1,156 irreducible k-points) on 4 vCPUs (Intel Xeon), summing to 27 s.", "Together these used 2.8 vCPU-hours."]}}